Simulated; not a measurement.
{"material": "amorphous Ge₂₈In₁₀Te₃₄S₂₈", "family": "selector and phase-change alloys", "design": {"base": "Te", "second": "S", "second_percent": 28, "third": "Ge", "third_percent": 28, "fourth": "In", "fourth_percent": 10}, "nominal_atomic_percent": {"Ge": 28.0, "In": 10.0, "S": 28.0, "Te": 34.0}, "method": "A learned potential (a NEP) cooled 6 melts of about 100 atoms (starting temperature 1200 K) at 0.7 K/ps, under 0.3 GPa, and another, PET-MAD, annealed them. r²SCAN+rVV10 then relaxed each glass's atoms and volume at 0 K. The melts were cooled under a load, which was chosen to bring six trial glasses near their measured densities. So fast a quench leaves more disorder than a real glass has, and the composition may really crystallise or unmix. The cells were relaxed in r²SCAN+rVV10 at one k-point, without spin, first by VASP and then more tightly by our DFT code, which moved a cell's atoms by up to 0.34 Å. The density, the neighbours, the spectrum and HSE06's levels are our DFT code's, of the cells as it left them. The moduli, the formation energy and any dielectric constant are VASP's, of the cells as VASP had left them. A cell counts as relaxed if no force is over 0.15 eV/Å. A learned potential proposes how the ions follow a strain or a field, and directions in which it slides are pinned. That can leave one cell's modulus a fifth too high. The moduli are Voigt's averages, an upper bound. Neighbours are counted within 0.4 Å of the sum of their covalent radii but not across four-membered rings, and their means are over the atoms. The mean bond length averages each kind of bond's median. The formation energy is from the elements' crystals and molecules, whose runs had their own cutoff and k-meshes, with no correction. The electrons' responses are plain r²SCAN's. The spectrum is our DFT code's, of independent electrons on a 2×2×2 mesh, with the empty bands raised by HSE06's shift. Tauc's line is fitted where α is 100,000 to 400,000 per cm. The index is at 1550 nm, from that spectrum alone. The index leaves out the defects' absorption, below the Tauc gap or under 0.25 eV in r²SCAN. From that cut up to the foot of the range of Tauc's fit, or to 0.2 eV above the cut if that is higher, ε₂ is capped by a curve of Tauc's form, (1 − cut/E)², which is scaled to meet the spectrum there, so that ε₂ falls to zero with no step. That shape is a choice. The index's standard error holds the cut and the cap still. A nearly gapless cell's index can be a fifth from the others'. In plain r²SCAN the mean gap of the cells is 0.69 eV at Γ, but 0.57 eV on the spectrum's mesh, so a gap at Γ can overstate a cell's band gap.", "check_against_measurements": {"summary": "Against measurements on chalcogenide films and glasses, this method's mean error, and its root-mean-square error in a change, were: density 3% low and 4% (32 cases, and 1 with no value); Young's modulus 14% low and 20% (32 cases); index 7% high and 11% (18 cases); dielectric constant κ 4% high and 24% (8 cases, and 2 with no value); Tauc gap 22% low and 29% (27 cases). Over amorphous materials of all sorts, they were 1% high and 2% for 50 bond lengths, and 1% high and 13% for 53 coordination numbers. Between like materials the Tauc gap did no better than predicting no change. There were too few cases to judge dielectric constant κ. No formation energy or thermal conductivity was compared. The check didn't have the cap on the spectrum, or our DFT code's relaxation, spectra and levels, so the errors with those are untested.", "properties": {"density": {"bar": "met", "least_change_taken_as_resolved": "10%"}, "Young's modulus": {"bar": "missed, with an error in a change of 20%, against a bar of 13% and 44% for predicting no change", "least_change_taken_as_resolved": "22%"}, "refractive index": {"bar": "missed, with an error in a change of 11%, against a bar of 3.5% and 22% for predicting no change", "least_change_taken_as_resolved": "13%"}, "mean bond length": {"bar": "missed, with an error in a change of 2.7% among films, against a bar of 2% and 22% for predicting no change", "least_change_taken_as_resolved": "4%"}, "mean coordination number": {"bar": "missed, with an error in a change of 13% (15% among films), against a bar of 10% and 69% for predicting no change", "least_change_taken_as_resolved": "17%"}}, "failed": {"Tauc gap, between like materials": "an error in a change of 29%, against a bar of 9% and 24% for predicting no change"}}, "density_g_per_cm3": {"mean": 4.762, "standard_error": 0.017, "cells": 6}, "youngs_modulus_gpa": null, "refractive_index": {"mean": 3.39, "standard_error": 0.049, "cells": 6}, "static_dielectric_constant": {"mean": 18.492, "standard_error": 0.352, "cells": 3}, "tauc_gap_ev": {"mean": 0.8, "standard_error": 0.037, "cells": 6}, "mean_coordination": {"mean": 2.93, "standard_error": 0.021, "cells": 6}, "mean_bond_length_angstrom": {"mean": 2.55, "standard_error": 0.005, "cells": 6}, "formation_energy_ev_per_atom": {"mean": -0.167, "standard_error": 0.003, "cells": 6}, "reuss_lower_bound_on_youngs_modulus_gpa": null, "neighbours": {"Ge": {"Ge": {"number": 0.357, "median_distance_angstrom": 2.534}, "In": {"number": 0.03, "median_distance_angstrom": 2.655}, "S": {"number": 1.625, "median_distance_angstrom": 2.28}, "Te": {"number": 1.625, "median_distance_angstrom": 2.642}}, "In": {"Ge": {"number": 0.083, "median_distance_angstrom": 2.655}, "S": {"number": 2.233, "median_distance_angstrom": 2.556}, "Te": {"number": 2.0, "median_distance_angstrom": 2.853}}, "S": {"Ge": {"number": 1.625, "median_distance_angstrom": 2.28}, "In": {"number": 0.798, "median_distance_angstrom": 2.556}}, "Te": {"Ge": {"number": 1.338, "median_distance_angstrom": 2.642}, "In": {"number": 0.588, "median_distance_angstrom": 2.853}, "Te": {"number": 0.431, "median_distance_angstrom": 2.804}}}, "spectrum": {"note": "Near and below the gap it includes the defect states that so fast a quench leaves. There one cell's transition can dominate, and so coarse a mesh can exaggerate it.", "photon_energy_ev": [0.3, 0.8, 1.3, 1.8, 2.3, 2.8, 3.3, 3.8], "epsilon_2": [0.0, 0.385, 2.589, 6.257, 7.972, 9.032, 9.604, 10.04]}, "each_cells_hse06_gap_between_levels_at_gamma_ev": [0.866, 0.625, 1.149, 0.999, 1.206, 1.139], "hse06_shift_of_the_spectrum_ev": 0.373, "each_cells_refractive_index": [3.491, 3.539, 3.259, 3.342, 3.261, 3.438], "notes_on_the_results": {"why_null": "Values of youngs_modulus_gpa and reuss_lower_bound_on_youngs_modulus_gpa that aren't known to be sound are left out.", "remarks": ["Cell 2 gave no response to a field. As VASP had left it, its gap in r²SCAN is under 0.25 eV, which is too narrow for a finite field.", "HSE06's highest filled and lowest empty levels at Γ may be a defect's.", "HSE06's shift is how much further apart it puts the six levels on each side of the gap, on average, than r²SCAN does.", "Tauc's line is fitted to the cells' mean r²SCAN spectrum of independent electrons, raised by HSE06's shift, where α is 100,000 to 400,000 cm⁻¹.", "The cells that have a spectrum have a mean density of 4.762 g/cm³.", "These cells' mean spectrum absorbs at the index's wavelength (α is about 5,000 cm⁻¹, before any cap), so that figure is the real part.", "The index depends on the place and the shape of its cut. With a linear ramp from 0.2 eV below the cut to 0.2 eV above it, in place of the cap, it would be 3.407."]}, "run_times": ["melt and quench on a learned NEP in LAMMPS, and an anneal on PET-MAD-S 1.6, 6 runs (100 atoms): 784 to 1,366 s each on 4 vCPUs (AMD EPYC, Intel Xeon).", "r²SCAN+rVV10 relaxation in our DFT code, 6 runs (100 atoms): 87 to 172 s each on 8 vCPUs (AMD EPYC, Intel Xeon).", "r²SCAN optical spectrum and HSE06 levels in our DFT code, 6 runs (100 atoms): 92 to 224 s each on 16 vCPUs (AMD EPYC, Intel Xeon)."]}